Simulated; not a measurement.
{"formula": "CdSe", "space_group": "P6_3mc", "property": "the optical frequencies, with the atoms that move in each", "method": {"name": "lattice dynamics at Γ, starting from the crystal as relaxed in BLYP", "program": "our DFT code", "run_in": "BLYP", "as_run": ["Our DFT code calculated the vibrations at Γ by perturbation theory in BLYP, for the relaxed crystal."], "in_general": "The harmonic frequencies at the zone centre of the primitive cell are calculated in the ground state's own method and magnetic order, for a metal or an insulator. They leave out the longitudinal shift, anharmonicity and the rest of the zone, so they can't show that a crystal is stable. Against 15 or more crystals' measurements, r²SCAN's and HSE06's highest frequency was typically 2 or 3% off, more if soft. Our DFT code gives the force constants, or VASP the forces on displaced atoms, from which our own scripts take them. The scripts impose the crystal's symmetry and the acoustic sum rule, and find the modes."}, "notes": ["Our DFT code calculated the vibrations at Γ by perturbation theory in BLYP, for the relaxed crystal."], "structure": {"cell": {"a": 4.466, "c": 7.306}, "sites": [["Cd", "2b", "1/3", "2/3", 0], ["Se", "2b", "1/3", "2/3", 0.3753]], "relaxed_in": "BLYP", "starting_structure": "a measured one from the Crystallography Open Database"}, "values": {"lowest_optical_vibration_at_Γ_in_cm⁻¹": 37, "highest_vibration_at_Γ_without_the_longitudinal_shift_in_cm⁻¹": 162}, "notes_on_the_results": {"notes": ["Optical vibrations at Γ in cm⁻¹, each with the element that has the largest share of its kinetic energy: 37 (×2, 68% Cd), 114 (90% Cd), 141 (59% Se), 145 (×2, 59% Se), 146 (×2, 68% Se), 162 (90% Se). In a polar crystal these are the transverse frequencies.", "Each element's frequency in cm⁻¹, if one of its atoms moved in every primitive cell, all in step, with the other atoms held, as a root mean square over sites and directions: Cd 96 and Se 123. The root mean square of all the frequencies at Γ, with the three acoustic ones as zero, is 110 cm⁻¹."]}, "run_times": {"this_calculation": ["Our DFT code, BLYP DFPT Γ-point phonons with their ground state (4 atoms, 405 k-points): 1.7 min on 4 vCPUs (Intel Xeon).", "Our DFT code, BLYP DFPT Γ-point phonons with their ground state (4 atoms, 1,352 k-points): 43 s on 16 vCPUs (Intel Xeon).", "Together these used 18 vCPU-minutes."]}}